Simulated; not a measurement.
{"material": "amorphous Sr₀.₈La₀.₂O₀.₈N₀.₂ on monolayer MoS₂", "family": "amorphous insulators on monolayer channels", "design": {"channel": "MoS2", "host": "Sr", "guest": "La", "share": 0.2, "nitrogen": 0.2}, "what": "one periodic stack of partly crystallised Sr₀.₈La₀.₂O₀.₈N₀.₂ and monolayer MoS₂, with two interfaces", "formula": "La11Mo12Sr44H8N11O48S24", "method": "A stack is periodic, with one perfect trigonal prismatic sheet of 12 formula units between the two faces of a film of the insulator. The film was melted and quenched alone by the learned potential PET-MAD, with every mass set to 25 u, and four hydrogens on each face, which extra anions balance (two H₂O in an oxide). Restraints kept it within 21 Å, the anions apart, and each hydrogen on an anion near its face. That potential, with D3's dispersion, laid the sheet on the film and set the stack's height. Then r²SCAN+rVV10 relaxed its atoms for up to about eight steps at Γ, and r²SCAN at one other k-point lined up the sheet and the film's middle by the potentials at their atoms. The insulator's edges are medians over 6 cells of the glass alone, which PET-MAD quenched and r²SCAN relaxed. They are from PBE0 with 1/ε∞ of exact exchange, in one snapshot of PET-MAD's zero-point and 300 K vibrations. The sheet is cut from the 2H crystal, as r²SCAN+rVV10 relaxes that. Its edges are the free sheet's in HSE06, each moved as spin–orbit coupling moves r²SCAN's. The code is our DFT code, but for the crystal, the spin–orbit shifts and the glass's ε∞, which are VASP's.", "check_against_measurements": {"summary": "This method failed its check, against 20 barriers for holes by photoemission on MoS₂ and WS₂ of one or more layers. A change of insulator was 1.31 eV off (root mean square), where 0.5 was allowed and predicting no change gives 1.28. The values were 1.0 eV off, and the worst, one each of TiO₂ and ZnO, 2.5 eV. Three changes of channel on silica were 0.95 eV off, against 0.57. Six conduction edges by internal photoemission were from 0.4 eV too low to 1.4 eV too high. These figures are from before hydrogen was tethered to the anions in the melt. The channel's gap, which the barrier for electrons subtracts, is unchecked, as are the density, the permittivity and the bonds.", "properties": {}}, "caveats": ["The barriers rest on the dipoles of the film's faces, which the potential and the assumed amount of hydrogen set, and the standard errors leave that out. The potential feels no long-range field, and nothing keeps a film unpolarised. So a stack's barriers are for the film's middle, between faces whose own can differ by 2 eV. An insulator that is grown on a sheet may meet it quite differently, and its screening of the sheet's gap isn't included.", "A stack has a gap if r²SCAN gives it over 0.3 eV at its one k-point. The others are averaged in, and the mean is unsound if they are the majority.", "By our own rule, a cell is partly crystallised if its cations' strongest Bragg peak is over half a perfect crystal's. Glassy ones have 0.15 to 0.4 of it, and some lie between.", "The hybrid's gaps of these glasses can miss those of real films by about 2 eV either way. Silica's is 9.9 eV against a measured 8.9 (Afanas'ev and Stesmans, 2000).", "The quick quench leaves defects in some films, such as molecules of water, or silicon with under four anions."], "caution": "Some of these results are doubtful; see the notes after them.", "this_stack": {"electron_barrier_ev": null, "hole_barrier_ev": null, "r2scan_gap_at_one_k_point_ev": 0.029}, "mean_of_all_stacks": {"electron_barrier_ev": null, "hole_barrier_ev": null, "percent_with_a_gap": 0.0}, "partly_crystallised": true, "strongest_bragg_peak_of_the_cations": 0.628, "closest_pair_across_without_hydrogen": {"atoms": "S–Sr", "angstrom": 3.1}, "hydrogens_on_no_anion": 0, "oxygens_with_two_or_more_hydrogens": 0, "quench_ps": 15.0, "structure_from_learned_potential": {"lattice_angstrom": [[11.0, 0.0, 0.0], [-5.5, 9.526, 0.0], [0.0, 0.0, 27.829]], "sites_fractional": [["Mo", 0.192, 0.6449, 0.0565], ["S", 0.8584, 0.3098, 0.0011], ["S", 0.8567, 0.3106, 0.1129], ["Mo", 0.3573, 0.9773, 0.0559], ["S", 0.025, 0.6437, 0.9999], ["S", 0.0246, 0.6447, 0.1112], ["Mo", 0.1908, 0.1441, 0.0563], ["S", 0.8578, 0.8118, 0.9989], ["S", 0.8573, 0.8104, 0.1119], ["Mo", 0.3546, 0.4743, 0.0564], ["S", 0.0253, 0.1456, 0.0009], ["S", 0.0235, 0.1433, 0.1128], ["Mo", 0.5225, 0.8103, 0.0557], ["S", 0.1903, 0.4774, 0.001], ["S", 0.1915, 0.4788, 0.1131], ["Mo", 0.5221, 0.3087, 0.056], ["S", 0.1909, 0.9781, 0.9998], ["S", 0.1905, 0.9763, 0.1117], ["Mo", 0.693, 0.6454, 0.0554], ["S", 0.3566, 0.3101, 0.0002], ["S", 0.3579, 0.3106, 0.1122], ["Mo", 0.8591, 0.9773, 0.0557], ["S", 0.5215, 0.6412, 0.0015], ["S", 0.5249, 0.6419, 0.11], ["Mo", 0.6898, 0.1434, 0.0562], ["S", 0.3563, 0.8101, 0.9998], ["S", 0.3581, 0.8122, 0.1124], ["Mo", 0.8586, 0.4768, 0.0561], ["S", 0.5238, 0.1436, 0.0], ["S", 0.5231, 0.1436, 0.1122], ["Mo", 0.0236, 0.8114, 0.0554], ["S", 0.6915, 0.4767, 0.0007], ["S", 0.6916, 0.4776, 0.1109], ["Mo", 0.0247, 0.3103, 0.0574], ["S", 0.6912, 0.9771, 0.9998], ["S", 0.691, 0.9751, 0.1108], ["La", 0.6119, 0.3736, 0.6488], ["La", 0.3033, 0.3617, 0.3319], ["Sr", 0.7776, 0.8994, 0.222], ["Sr", 0.8392, 0.1907, 0.4886], ["Sr", 0.6727, 0.3547, 0.423], ["O", 0.7415, 0.6842, 0.26], ["O", 0.4099, 0.5978, 0.5183], ["O", 0.8503, 0.4606, 0.643], ["O", 0.7198, 0.6127, 0.8279], ["O", 0.0222, 0.9376, 0.2464], ["O", 0.2446, 0.7699, 0.4558], ["Sr", 0.6019, 0.4564, 0.8921], ["O", 0.2008, 0.7203, 0.6634], ["N", 0.3074, 0.9298, 0.7652], ["Sr", 0.3261, 0.0211, 0.4205], ["O", 0.3992, 0.9461, 0.5598], ["O", 0.5005, 0.7052, 0.2131], ["Sr", 0.3335, 0.9744, 0.6747], ["N", 0.9403, 0.1483, 0.8762], ["Sr", 0.5004, 0.8607, 0.4895], ["La", 0.9742, 0.7056, 0.6533], ["Sr", 0.1628, 0.8742, 0.3084], ["N", 0.5041, 0.3984, 0.7171], ["Sr", 0.9751, 0.0379, 0.327], ["O", 0.7606, 0.9359, 0.519], ["O", 0.227, 0.4401, 0.4067], ["La", 0.8248, 0.856, 0.4456], ["O", 0.5629, 0.4609, 0.3626], ["O", 0.3735, 0.3496, 0.2524], ["O", 0.7399, 0.2617, 0.5515], ["Sr", 0.9337, 0.6067, 0.8339], ["Sr", 0.6863, 0.1543, 0.8686], ["O", 0.0924, 0.2647, 0.5191], ["Sr", 0.5554, 0.9299, 0.763], ["O", 0.7166, 0.9439, 0.3015], ["Sr", 0.9857, 0.0328, 0.5656], ["Sr", 0.9946, 0.6924, 0.4243], ["O", 0.3991, 0.63, 0.3095], ["Sr", 0.3157, 0.7043, 0.3768], ["Sr", 0.4555, 0.5861, 0.6752], ["O", 0.2602, 0.4258, 0.6237], ["O", 0.0536, 0.8762, 0.849], ["N", 0.5845, 0.7697, 0.414], ["O", 0.0404, 0.358, 0.7189], ["Sr", 0.813, 0.8581, 0.8556], ["O", 0.5852, 0.6893, 0.8951], ["Sr", 0.01, 0.3784, 0.6183], ["Sr", 0.2848, 0.8575, 0.8539], ["O", 0.7295, 0.1664, 0.7852], ["Sr", 0.2489, 0.5248, 0.2429], ["O", 0.1856, 0.7229, 0.2362], ["O", 0.3845, 0.3587, 0.8519], ["Sr", 0.8248, 0.9207, 0.6767], ["Sr", 0.1793, 0.6206, 0.7444], ["Sr", 0.8317, 0.2734, 0.2571], ["Sr", 0.8057, 0.5462, 0.3201], ["O", 0.7296, 0.6554, 0.6625], ["La", 0.9941, 0.3726, 0.3694], ["O", 0.5781, 0.1096, 0.4532], ["Sr", 0.6551, 0.0357, 0.3755], ["O", 0.5502, 0.4309, 0.5756], ["Sr", 0.8377, 0.5099, 0.5395], ["O", 0.0861, 0.5925, 0.555], ["O", 0.0794, 0.9434, 0.4681], ["Sr", 0.9439, 0.6949, 0.2136], ["N", 0.7352, 0.6111, 0.4692], ["La", 0.08, 0.9127, 0.7621], ["O", 0.9281, 0.6349, 0.7437], ["Sr", 0.1764, 0.2411, 0.6931], ["Sr", 0.4816, 0.1993, 0.31], ["O", 0.3782, 0.0546, 0.236], ["Sr", 0.4192, 0.227, 0.7862], ["O", 0.9192, 0.7736, 0.5745], ["La", 0.6828, 0.6264, 0.751], ["O", 0.9094, 0.125, 0.407], ["N", 0.0673, 0.3152, 0.2975], ["Sr", 0.581, 0.4972, 0.2129], ["O", 0.9059, 0.1246, 0.6263], ["O", 0.469, 0.6746, 0.7533], ["Sr", 0.5076, 0.185, 0.5283], ["Sr", 0.156, 0.5209, 0.4842], ["N", 0.5809, 0.7947, 0.6197], ["Sr", 0.8131, 0.3373, 0.7239], ["O", 0.8814, 0.7926, 0.3662], ["Sr", 0.2119, 0.137, 0.2133], ["O", 0.0511, 0.6171, 0.3502], ["O", 0.8013, 0.4019, 0.884], ["O", 0.6717, 0.061, 0.2149], ["O", 0.3929, 0.2849, 0.477], ["La", 0.5068, 0.5347, 0.4432], ["La", 0.6747, 0.7035, 0.5698], ["La", 0.6354, 0.715, 0.3308], ["O", 0.7847, 0.4566, 0.24], ["O", 0.7446, 0.2925, 0.3435], ["Sr", 0.3239, 0.7067, 0.5956], ["Sr", 0.1532, 0.8359, 0.5312], ["Sr", 0.9583, 0.1807, 0.7885], ["O", 0.1669, 0.1515, 0.7785], ["Sr", 0.1817, 0.1413, 0.8719], ["N", 0.405, 0.9545, 0.3433], ["Sr", 0.4709, 0.8829, 0.2645], ["O", 0.916, 0.4336, 0.4491], ["Sr", 0.3874, 0.5724, 0.8333], ["Sr", 0.6615, 0.054, 0.6053], ["La", 0.3246, 0.3791, 0.5514], ["O", 0.8224, 0.8988, 0.7649], ["O", 0.5858, 0.1536, 0.6695], ["O", 0.5328, 0.8901, 0.8508], ["Sr", 0.1511, 0.1861, 0.4409], ["N", 0.0859, 0.9637, 0.6753], ["N", 0.2377, 0.1309, 0.3531], ["Sr", 0.0241, 0.4141, 0.9002], ["N", 0.1611, 0.5883, 0.8393], ["O", 0.4315, 0.1192, 0.8759], ["H", 0.4299, 0.0706, 0.2065], ["H", 0.4929, 0.724, 0.1797], ["H", 0.6524, 0.0778, 0.1827], ["H", 0.2271, 0.7761, 0.2072], ["H", 0.5592, 0.7042, 0.9266], ["H", 0.4339, 0.1352, 0.91], ["H", 0.5474, 0.8281, 0.872], ["H", 0.9242, 0.1241, 0.9121]]}, "structure_after_r2scan": {"lattice_angstrom": [[11.0, 0.0, 0.0], [-5.5, 9.526, 0.0], [0.0, 0.0, 27.829]], "sites_fractional": [["Mo", 0.1909, 0.5816, 0.0557], ["S", 0.8561, 0.253, 0.0001], ["S", 0.8558, 0.2533, 0.1114], ["Mo", 0.3541, 0.9215, 0.0551], ["S", 0.0239, 0.5893, 0.0006], ["S", 0.0229, 0.5881, 0.111], ["Mo", 0.1878, 0.0863, 0.0558], ["S", 0.8557, 0.7552, 0.9966], ["S", 0.8529, 0.7543, 0.1138], ["Mo", 0.3374, 0.4095, 0.0556], ["S", 0.0247, 0.0889, 0.9988], ["S", 0.023, 0.088, 0.1131], ["Mo", 0.5194, 0.752, 0.0546], ["S", 0.1843, 0.4181, 0.9969], ["S", 0.1851, 0.4189, 0.1154], ["Mo", 0.5193, 0.2484, 0.0553], ["S", 0.1868, 0.9201, 0.9989], ["S", 0.1873, 0.9192, 0.1123], ["Mo", 0.6975, 0.5917, 0.0549], ["S", 0.3531, 0.2507, 0.9988], ["S", 0.3552, 0.2521, 0.1121], ["Mo", 0.8627, 0.9191, 0.055], ["S", 0.5171, 0.5774, 0.0014], ["S", 0.5186, 0.5801, 0.1086], ["Mo", 0.6832, 0.0875, 0.0554], ["S", 0.3534, 0.7529, 0.999], ["S", 0.3552, 0.7543, 0.1107], ["Mo", 0.8547, 0.4195, 0.0556], ["S", 0.5193, 0.0854, 0.9984], ["S", 0.5181, 0.085, 0.1117], ["Mo", 0.0157, 0.7577, 0.0554], ["S", 0.6875, 0.4177, 0.0001], ["S", 0.6868, 0.4182, 0.1107], ["Mo", 0.0281, 0.2573, 0.0561], ["S", 0.6916, 0.9221, 0.0001], ["S", 0.6905, 0.9193, 0.1092], ["La", 0.6118, 0.3965, 0.6499], ["La", 0.3113, 0.3771, 0.3295], ["Sr", 0.7844, 0.9008, 0.22], ["Sr", 0.837, 0.2074, 0.487], ["Sr", 0.6729, 0.3682, 0.4206], ["O", 0.7474, 0.6888, 0.2585], ["O", 0.4082, 0.6122, 0.5191], ["O", 0.85, 0.4806, 0.644], ["O", 0.7161, 0.6386, 0.8313], ["O", 0.0265, 0.9401, 0.2452], ["O", 0.2444, 0.7836, 0.4544], ["Sr", 0.601, 0.4873, 0.8974], ["O", 0.2013, 0.7499, 0.6654], ["N", 0.3114, 0.9617, 0.7698], ["Sr", 0.3284, 0.0353, 0.4224], ["O", 0.3987, 0.9631, 0.5579], ["O", 0.5073, 0.7085, 0.2098], ["Sr", 0.3339, 0.001, 0.6786], ["N", 0.9371, 0.1723, 0.8775], ["Sr", 0.5008, 0.8753, 0.4899], ["La", 0.974, 0.7236, 0.6523], ["Sr", 0.1544, 0.8758, 0.3083], ["N", 0.5108, 0.4233, 0.7201], ["Sr", 0.9756, 0.0484, 0.3256], ["O", 0.7601, 0.9534, 0.5179], ["O", 0.2258, 0.4507, 0.4045], ["La", 0.8273, 0.8705, 0.4455], ["O", 0.566, 0.4739, 0.3614], ["O", 0.3904, 0.3538, 0.253], ["O", 0.7454, 0.2813, 0.5511], ["Sr", 0.9312, 0.6315, 0.837], ["Sr", 0.6812, 0.177, 0.8705], ["O", 0.0936, 0.2839, 0.5184], ["Sr", 0.5509, 0.9491, 0.7654], ["O", 0.7196, 0.9545, 0.2999], ["Sr", 0.9823, 0.0522, 0.5637], ["Sr", 0.9949, 0.7043, 0.4227], ["O", 0.3988, 0.6356, 0.3079], ["Sr", 0.3162, 0.7123, 0.3763], ["Sr", 0.4581, 0.6069, 0.6783], ["O", 0.2605, 0.4525, 0.6254], ["O", 0.0509, 0.9003, 0.85], ["N", 0.5846, 0.7844, 0.412], ["O", 0.0332, 0.3737, 0.7213], ["Sr", 0.8075, 0.8825, 0.8581], ["O", 0.5827, 0.7178, 0.9005], ["Sr", 0.0028, 0.3936, 0.6168], ["Sr", 0.284, 0.8843, 0.858], ["O", 0.7232, 0.1874, 0.7874], ["Sr", 0.251, 0.5386, 0.2396], ["O", 0.1971, 0.741, 0.2358], ["O", 0.3836, 0.3866, 0.8566], ["Sr", 0.8242, 0.9408, 0.677], ["Sr", 0.1789, 0.6338, 0.7448], ["Sr", 0.835, 0.2744, 0.2552], ["Sr", 0.8087, 0.5531, 0.317], ["O", 0.7284, 0.6768, 0.6616], ["La", 0.9972, 0.3853, 0.3677], ["O", 0.5807, 0.1253, 0.4525], ["Sr", 0.6596, 0.0496, 0.3747], ["O", 0.5531, 0.4483, 0.5743], ["Sr", 0.8333, 0.5284, 0.5398], ["O", 0.0842, 0.6115, 0.5553], ["O", 0.0821, 0.9606, 0.4664], ["Sr", 0.9551, 0.6976, 0.2105], ["N", 0.7384, 0.6263, 0.4683], ["La", 0.0805, 0.939, 0.7643], ["O", 0.9193, 0.6537, 0.7461], ["Sr", 0.1703, 0.2643, 0.6947], ["Sr", 0.4914, 0.2162, 0.3044], ["O", 0.3869, 0.0585, 0.232], ["Sr", 0.4188, 0.2565, 0.7902], ["O", 0.9229, 0.7987, 0.5752], ["La", 0.6945, 0.6475, 0.7521], ["O", 0.9123, 0.1396, 0.4047], ["N", 0.0761, 0.3235, 0.2947], ["Sr", 0.5904, 0.5047, 0.2097], ["O", 0.9056, 0.1423, 0.6262], ["O", 0.4379, 0.6922, 0.7536], ["Sr", 0.5108, 0.2045, 0.5282], ["Sr", 0.1545, 0.5357, 0.4846], ["N", 0.5788, 0.8162, 0.6203], ["Sr", 0.806, 0.3561, 0.7254], ["O", 0.8869, 0.8078, 0.3646], ["Sr", 0.2168, 0.1432, 0.2143], ["O", 0.0528, 0.6293, 0.3485], ["O", 0.8005, 0.4266, 0.887], ["O", 0.6808, 0.0619, 0.2109], ["O", 0.3917, 0.2966, 0.4764], ["La", 0.5082, 0.5482, 0.4446], ["La", 0.6734, 0.7234, 0.5713], ["La", 0.6411, 0.725, 0.3306], ["O", 0.7931, 0.4621, 0.2368], ["O", 0.7472, 0.3019, 0.3407], ["Sr", 0.3199, 0.7239, 0.5978], ["Sr", 0.153, 0.8521, 0.5299], ["Sr", 0.9505, 0.1976, 0.7898], ["O", 0.1647, 0.1746, 0.7808], ["Sr", 0.1788, 0.1679, 0.874], ["N", 0.403, 0.9691, 0.3424], ["Sr", 0.479, 0.8921, 0.2611], ["O", 0.9179, 0.4465, 0.4457], ["Sr", 0.391, 0.6023, 0.8361], ["Sr", 0.6598, 0.0748, 0.6057], ["La", 0.3242, 0.3966, 0.5537], ["O", 0.8156, 0.9219, 0.7661], ["O", 0.5858, 0.1755, 0.6699], ["O", 0.5296, 0.9089, 0.8527], ["Sr", 0.1526, 0.2052, 0.4422], ["N", 0.087, 0.9906, 0.6796], ["N", 0.255, 0.136, 0.3477], ["Sr", 0.02, 0.4357, 0.9034], ["N", 0.1586, 0.6132, 0.8421], ["O", 0.4275, 0.1422, 0.8785], ["H", 0.4404, 0.0835, 0.2023], ["H", 0.5001, 0.7294, 0.1766], ["H", 0.6606, 0.0805, 0.1789], ["H", 0.241, 0.819, 0.2135], ["H", 0.5563, 0.7284, 0.9325], ["H", 0.4293, 0.162, 0.9124], ["H", 0.5457, 0.8533, 0.8765], ["H", 0.925, 0.1498, 0.9138]]}, "definitions": "The barrier for holes is the channel's valence edge less the insulator's, and that for electrons is the insulator's conduction edge less the channel's. By our own rule, the glass's valence edge passes over one filled level for every 20 anions, which in oxides usually puts it 0.2 to 0.7 eV under the highest, and with nitrogen can put it further. Its conduction edge passes over up to as many empty levels that are spread over fewer than ten atoms.", "notes_on_the_results": {"caveats": ["Half or more of this design's stacks partly crystallised, so its mean barriers aren't those of a wholly amorphous insulator."], "why_null": "Most of this design's stacks have no gap, so charge can cross their interfaces and pin the line-up. The mean barriers are left null, as are those of each stack with no gap."}, "run_times": ["r²SCAN and HSE06 on the channel in our DFT code, 2 runs (3 to 12 atoms): 8 to 30 s each on 16 vCPUs (AMD EPYC, Intel Xeon).", "melt, quench and vibrations of the glass with PET-MAD, 6 runs (100 atoms): 963 to 1,903 s each on 4 vCPUs (AMD EPYC, Intel Xeon).", "r²SCAN relaxation of the glass in our DFT code, 6 runs (100 atoms): 380 to 931 s each on 16 vCPUs (AMD EPYC, Intel Xeon).", "levels of the glass in our DFT code, once with HSE06 and twice with dielectric-dependent PBE0, 6 runs (100 atoms): 345 to 885 s each on 16 vCPUs (AMD EPYC, Intel Xeon).", "melt and quench of the film with PET-MAD, 16 runs (122 atoms): 843 to 2,478 s each on 4 vCPUs (AMD EPYC, Intel Xeon).", "relaxation of the sheet on the film with PET-MAD and D3, 16 runs (158 atoms): 174 to 564 s each on 4 vCPUs (AMD EPYC, Intel Xeon).", "r²SCAN+rVV10 relaxation of the stack in our DFT code, 16 runs (158 atoms): 90 to 187 s each on 16 vCPUs (AMD EPYC, Intel Xeon)."]}